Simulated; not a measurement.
{"formula": "NiNb2O6", "space_group": "Pbcn", "property": "relaxed structure and ground state", "method": {"name": "r²SCAN", "program": "dft", "in_general": "The crystal is relaxed with density functional theory in a plane-wave PAW code, using r²SCAN, a meta-GGA functional, with spin. DFT starts from a learned potential's guess (PET-MAD or PET-OMat) where that lies near the starting structure, and from the starting structure too where the guess goes far. A few collinear magnetic orders are tried wherever a moment survives, and the relaxation keeps the starting symmetry unless such an order lowers it. All this is at 0 K, for perfectly ordered crystals, without zero-point energy, spin–orbit coupling, a Hubbard U or long-range dispersion forces."}, "caution": "Some of these results are doubtful; see the notes after them.", "structure": {"cell": {"a": 14.038, "b": 5.686, "c": 5.014}, "sites": [["Ni", "4c", 0, 0.1529, 0.25], ["Nb", "8d", 0.1584, 0.3171, 0.7441], ["O", "8d", 0.078, 0.1151, 0.912], ["O", "8d", 0.0938, 0.3918, 0.4191], ["O", "8d", 0.2441, 0.3771, 0.0739]], "relaxed_in": "r²SCAN", "starting_structure": "a measured one from the Crystallography Open Database", "before_relaxation": {"space_group": "Pbcn", "cell": {"a": 14.032, "b": 5.687, "c": 5.033}, "sites": [["Ni", "4c", 0, 0.1554, 0.25], ["Nb", "8d", 0.1591, 0.319, 0.745], ["O", "8d", 0.079, 0.117, 0.912], ["O", "8d", 0.094, 0.391, 0.425], ["O", "8d", 0.243, 0.378, 0.078]]}}, "values": {"volume_Å3_per_atom": 11.12, "density_g_per_cm3": 5.65, "formation_energy_eV_per_atom": -2.552, "cohesive_energy_eV_per_atom": 6.39, "band_gap_eV": 2.41, "least_direct_gap_eV": 2.44, "magnetic_order": "ferromagnetic", "net_spin_moment_μB_per_formula_unit": 2.0, "largest_atomic_spin_moment_μB": 1.64}, "measured": ["Measured at an unlisted temperature: a = 14.032 Å, b = 5.687 Å and c = 5.033 Å (Wichmann and Müller-Buschbaum, Zeitschrift für anorganische und allgemeine Chemie, 1983; COD 2002316). The relaxed volume is 0.3% smaller. In the measured cell, the relaxed fractional coordinates put every atom within 0.03 Å of its measured place."], "notes_on_the_results": {"notes": ["Relaxed NiNb₂O₆: space group Pbcn, 36 atoms in the primitive cell, 11.12 Å³ per atom, 5.65 g/cm³", "Neighbours: Ni has 6 O (2 at 2.03, 2 at 2.04 and 2 at 2.07 Å) [NiO₆ octahedron, angles 83 to 98°]. Nb has 6 O at 1.82 to 2.28 Å [NbO₆ octahedron, uneven bonds, angles 76 to 106°]. O1 has 1 Nb at 1.82 Å and 2 Ni at 2.03 and 2.04 Å. O2 has 2 Nb at 1.91 and 2.08 Å and 1 Ni at 2.07 Å. O3 has 3 Nb (1 at 1.95, 1 at 2.07 and 1 at 2.28 Å). The shortest Ni–Ni distance is 3.05 Å, Nb–Nb 3.26 Å and Ni–Nb 3.46 Å.", "Formation energy: −2.552 eV per atom, from ferromagnetic fcc Ni (space group Fm-3m), bcc Nb (space group Im-3m) and O₂ molecules.", "Magnetism: undecided, since the lowest states are too close to rank with confidence. One has opposed spins and no net moment, and the results here are for another, which is ferromagnetic, with a net moment of 2.00 μB per formula unit (μ₀M = 0.233 T). The moments within atomic spheres, whose radii are about 0.4 of each atom's shortest bond and so grow with it, are Ni 1.64, O1 0.07 μB.", "No state is clearly lower than this one, of those found from 13 collinear starts. On the structure relaxed from parallel spins, rougher runs with fewer k-points give the states these energies in meV per Ni, by the share of Ni–Ni pairs that are opposed: none at 3.05 Å, all at 4.68 Å and half at 7.53 Å, −0.3; none at 3.05 Å, none at 4.68 Å and half at 7.53 Å, 0.0; none at 3.05 Å, none at 4.68 Å and all at 7.53 Å, 0.0; parallel, 0; all at 3.05 Å, all at 4.68 Å and none at 7.53 Å, +3.7. With the full k-points, and relaxed only where that promised a gain, the best other state lies 0.3 meV per Ni lower. That is within these runs' error, and here parallel spins are shown. The gap depends on the order: in r²SCAN and on the same k-points, the other state, with opposed spins and no net moment, has a gap that is 0.09 eV wider. The list leaves out further states, from +0.9 up.", "Band gap (r²SCAN): 2.41 eV, indirect, from a point near k = (0, 0.33, 0.17) to a point near k = (0, 0, 0.17). Both edges belong to the minority spin. The least direct gap within one spin is 2.44 eV, at a point near k = (0, 0, 0.16). Here k is in the reciprocal axes of the conventional cell."]}, "run_times": {"this_calculation": ["The learned potential PET-OMat, first guess at the structure, which DFT may not use (36 atoms): 10 s on 4 vCPUs (AMD EPYC).", "r²SCAN single point, 9 runs (36 atoms): from 41 s (18 k-points, light settings) to 93 s (18 k-points, spin-polarised, light settings) on 4 vCPUs (Intel Xeon), summing to 10 min.", "r²SCAN single point, 13 runs (spin-polarised): from 6 s (36 atoms, 18 k-points, light settings) to 58 s (36 atoms, 96 k-points) on 16 vCPUs, summing to 5.7 min.", "r²SCAN relaxation (36 atoms, 24 k-points, spin-polarised, 6 steps): 13 s on 16 vCPUs (AMD EPYC).", "r²SCAN single point with band energies, 2 runs (36 atoms, 96 k-points, spin-polarised): 29 s (bands at 38 k-points) and 1.7 min (bands at 41 k-points) on 16 vCPUs.", "Together these used 2.9 vCPU-hours."]}}